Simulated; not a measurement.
{"stack_from_the_bottom_up": "NiAl(110) | about 10 Å of melt-quenched W2C | NiAl(110)", "subject": "The electrical resistance and the adhesion of a thin melt-quenched film between two conductors, as at the floor of a via in a chip's wiring.", "series": ["Conductors on both sides of about 10 Å of melt-quenched W2C (what changes is the conductor)", "Liners between two crystals of NiAl(110) (what changes is the liner, which is one sheet, a film of about 1 nm, or a few such films)"], "method": {"structure": "Plane-wave PAW r²SCAN in our DFT code, at 0 K, with a smooth cutoff centred on 480 eV and no spin–orbit coupling. The slab has 232 atoms and 93 Å², with vacuum beyond it and a dipole correction. Its crystals share one plane lattice, at which each bulk was relaxed along the normal. Each lead's outer planes keep that bulk's spacing, and the upper ones move as one block. The rest was relaxed with 8 k-points in the plane and 0.2 eV of Gaussian smearing, without spin.", "search": "The film's atoms were placed at random and heated to 5250 K between frozen leads, at a chosen density, on the learned potential PET-MAD-XS. It was cooled at once or within up to 7 ps (with every mass set to 40 u), and then briefly warmed to 700 K with the leads and its thickness free. Of 45 such quenches, PET-MAD picked the lowest that kept both leads whole and were nowhere much ordered, or else the least ordered. r²SCAN relaxed 3, which can order one further, and its lowest is given. So they're small samples of a very fast quench, chosen against order, and neither the film's lowest form nor a deposited film.", "resistance": "Landauer transmission at zero bias between two semi-infinite perfect crystals, from plane-wave PAW DFT in our DFT code, in r²SCAN, PBEsol and LAK (the meta-GGA of Lebeda, Aschebrock and Kümmel), all on one structure. The junction's potential comes from a slab of 392 atoms, with about 15 Å or more of each crystal, k-points that span 38 Å or more, a Gaussian smearing of 0.1 eV and no search for lower electronic states. Each crystal's potential comes from a bulk run of its own. The plane waves fade out smoothly around 480 eV in r²SCAN, 390 eV in PBEsol and 570 eV in LAK. The conductance per area, G, is averaged over the electrons' energies at 300 K, with the atoms at rest, and is summed over 52 inequivalent k-points in r²SCAN, on a fixed mesh of 10×10. With G₁ and G₂ the perfect crystals' ballistic conductances, the specific resistance is 1/G − (1/G₁ + 1/G₂)/2, a formula that takes the arriving electrons' directions to be randomised. 1 fΩ m² is 10⁻¹⁵ Ω m².", "adhesion": "The stack is parted at the weakest rigid cut that was found, which may run through the film, along one of its faces or just inside a lead. The rigid work of separation leaves each half's atoms as they were. The potentials ranked 90 partings, and r²SCAN their best 3. The relaxed work is the same cut's, and is lowered by any energy that the quenched film frees by rearranging, so that cut or another may relax to much less. The whole film is also parted rigidly from each lead, which strips off any of its light atoms that have bonded to that lead, and can leave one with no neighbour. Each half keeps the stack's plane lattice, and for the relaxed work was shaken and relaxed by r²SCAN, with no search for reconstructions. The energies are single points with 20 k-points and 0.15 eV of smearing, extrapolated to none, each with a search for lower electronic states, which tries other magnetic orders in r²SCAN only. PBEsol and RPBE use r²SCAN's structures, scaled evenly to their own mean volume of the two leads."}, "checks_and_errors": {"resistance": "This method missed its lab check. On sharp joins of 27 pairs of elemental metals, the main method differed from the resistances measured in cold, mostly sputtered multilayers by a factor of 1.8 on average, with 16 too high, and several off by over threefold. A magnet counted by a quarter of the sum of its two spins' resistances. Without the 4 pairs that mix most in those samples the mean factor was 1.6. Where two pairs' measurements differ by over 75%, it ordered them rightly 83% of the time. Through a layer of h-BN it was many orders of magnitude under the one measurement, whose transferred sheet may not have been in clean contact. We found no usable measurement for a conducting liner, a residue or a compound's join. As a second code, SIESTA with TBtrans repeated 88 of our smaller junctions in PBEsol, on the same structures and by the same formula. Of those, 53 had a liner or residue, and 81 were drawn at random. It gave no result on 2 more. It hadn't finished 2 more. Our DFT code's whole resistance differed from SIESTA's by a median 1.9%, and by at most 17%.", "adhesion": "Works of adhesion missed our lab check, on 12 similar pairs, nearly all with Cu. Clean cells at 0 K differed from the measurements, most of which were made hot, by 99% of their size on average (10 too high).", "our_tests_of_these_stacks": "In 12 stacks without a quenched film, longer leads with refined k-points moved the resistance by under 4%, but by 9% through graphene, and in eight denser k-points moved the work by under 1%. The other samples show how much the arrangement matters. No wider repeat or slower quench was tried.", "limits": "Each sample is one small periodic patch, whose atoms are at rest. Semilocal functionals can make an oxide or a nitride conduct too well."}, "layers_in_r²SCAN": {"lower NiAl": {"crystal": "CsCl type", "surface_cells": 8, "principal_strains_in_the_plane_percent": [0.0, 0.0], "strain_along_the_normal_percent": 0.0}, "W2C": {"atoms": {"W": 48, "C": 24}, "atoms_per_nm2": 77.6, "range_of_their_heights_A": 9.86}, "upper NiAl": {"crystal": "CsCl type", "surface_cells": 8, "principal_strains_in_the_plane_percent": [0.0, 0.0], "strain_along_the_normal_percent": 0.0, "least_angle_between_its_closest_rows_and_those_of_the_crystal_below_deg": 0}}, "resistance": {"by_method": {"r²SCAN": {"specific_resistance_fOhm_m2": 2.88, "conductance_per_fOhm_m2": 0.2601, "perfect_crystal's_ballistic_conductance_per_fOhm_m2": 1.03, "percent_of_channels_reflected": 74.8, "change_in_the_resistance_on_every_other_k_point_percent": -0.7}, "PBEsol": {"specific_resistance_fOhm_m2": 2.76, "conductance_per_fOhm_m2": 0.2691, "perfect_crystal's_ballistic_conductance_per_fOhm_m2": 1.05, "percent_of_channels_reflected": 74.3, "change_in_the_resistance_on_every_other_k_point_percent": -1.0}, "LAK": {"specific_resistance_fOhm_m2": 2.99, "conductance_per_fOhm_m2": 0.2518, "perfect_crystal's_ballistic_conductance_per_fOhm_m2": 1.02, "percent_of_channels_reflected": 75.4, "change_in_the_resistance_on_every_other_k_point_percent": 0.0}}, "range_across_methods_as_percent_of_their_mean": 8.1, "what_it_adds_to_a_via_of_10_by_10_nm_in_r²SCAN_ohm": 28.8}, "adhesion": {"the weakest cut": {"rigid_work_of_separation_J_m2": {"r²SCAN": 3.5, "PBEsol": 3.6, "RPBE": 2.82}, "relaxed_work_of_separation_J_m2": {"r²SCAN": 3.21, "PBEsol": 3.33, "RPBE": 2.61}, "where": "The cut leaves the film whole, and tears 8 Al + 8 Ni from the lower lead.", "work_functions_of_the_relaxed_faces_in_r²SCAN_eV": {"lower half": 4.82, "upper half": 4.58}}, "lower NiAl | W2C": {"rigid_work_of_parting_the_whole_film_from_that_lead_J_m2": {"r²SCAN": 4.29, "PBEsol": 4.56, "RPBE": 3.62}}, "W2C | upper NiAl": {"rigid_work_of_parting_the_whole_film_from_that_lead_J_m2": {"r²SCAN": 3.51, "PBEsol": 3.77, "RPBE": 2.97}}}, "other_samples": [{"r²SCAN_energy_over_the_given_form_J_m2": 0.105, "r²SCAN_specific_resistance_fOhm_m2": 2.74, "r²SCAN_rigid_work_of_separation_J_m2": 3.48, "r²SCAN_relaxed_work_of_separation_J_m2": 3.23, "notes": ["The film is disordered, apart from any layering.", "The cut leaves the film whole, and tears 8 Al + 8 Ni from the lower lead.", "As the halves relaxed, none of the film's 72 atoms moved by over 0.5 Å, and the furthest went 0.1 Å."]}, {"r²SCAN_energy_over_the_given_form_J_m2": 0.143, "r²SCAN_specific_resistance_fOhm_m2": 3.08, "r²SCAN_rigid_work_of_separation_J_m2": 3.51, "r²SCAN_relaxed_work_of_separation_J_m2": 3.29, "notes": ["The film is disordered, apart from any layering.", "The cut leaves the film whole, and tears 8 Al + 8 Ni from the lower lead.", "As the halves relaxed, none of the film's 72 atoms moved by over 0.5 Å, and the furthest went 0.4 Å."]}], "with_copper_for_comparison": {"Cu(111) | about 10 Å of melt-quenched W2C | Cu(111)": {"specific_resistance_fOhm_m2": {"r²SCAN": 2.31, "PBEsol": 2.24, "LAK": 2.4}, "rigid_work_of_separation_J_m2": {"r²SCAN": 3.12, "PBEsol": 3.26, "RPBE": 2.25}, "notes": ["The cut leaves the film whole, and tears 14 Cu from the upper lead (whose planes have 14)."]}}, "bonds_and_charges_in_r²SCAN": {"W2C": {"its_atoms": {"W": {"atoms": 48}, "C": {"atoms": 24}}, "their_neighbours": {"C-C": {"shortest_A": 2.44}, "C-Al": {"shortest_A": 2.04, "within_2.36_A": {"for_each_atom": 0.2, "mean_A": 2.15}}, "C-Ni": {"shortest_A": 1.9, "within_2.47_A": {"for_each_atom": 0.4, "mean_A": 2.0}}, "C-W": {"shortest_A": 1.98, "within_2.65_A": {"for_each_atom": 5.2, "mean_A": 2.17}}, "W-C": {"shortest_A": 1.98, "within_2.65_A": {"for_each_atom": 2.6, "mean_A": 2.17}}, "W-Al": {"shortest_A": 2.54, "within_3.19_A": {"for_each_atom": 0.9, "mean_A": 2.88}}, "W-Ni": {"shortest_A": 2.49, "within_3.3_A": {"for_each_atom": 0.7, "mean_A": 2.77}}, "W-W": {"shortest_A": 2.57, "within_3.48_A": {"for_each_atom": 9.5, "mean_A": 2.95}}}, "the_leads'_atoms_that_it_touches_beyond_that_range": {"Al": {"atoms": 16}, "Ni": {"atoms": 16}}}, "the leads' deeper relaxed planes": {"lower NiAl": {"Al": {"atoms": 16}, "Ni": {"atoms": 16}}, "upper NiAl": {"Ni": {"atoms": 16}, "Al": {"atoms": 16}}}}, "notes": ["The film is partly ordered: in its most ordered slice of 16 heavy atoms, the strongest Bragg peak off the normal has 0.87 of a lattice's amplitude, against 0.72 for random places.", "Of its 24 C atoms, the lower lead bonds to 4 and the upper to 2.", "As the halves relaxed, none of the film's 72 atoms moved by over 0.5 Å, and the furthest went 0.4 Å."], "structure": {"about": "The relaxed slab. Its first 32 atoms and its next 32 are perfect crystal, which the lower and the upper lead continue.", "cell_A": [[9.9204, 0.0, 0.0], [3.3068, 9.353, 0.0], [0.0, 0.0, 42.0]], "atoms_A": [["Al", 9.094, 4.676, 8.525], ["Al", 2.48, 7.015, 8.525], ["Al", 2.48, 0.0, 8.525], ["Al", 5.787, 2.338, 8.525], ["Al", 0.827, 2.338, 8.525], ["Al", 4.133, 4.676, 8.525], ["Al", 7.44, 7.015, 8.525], ["Al", 7.44, 0.0, 8.525], ["Ni", 6.614, 4.676, 8.525], ["Ni", 9.92, 7.015, 8.525], ["Ni", 0.0, 0.0, 8.525], ["Ni", 3.307, 2.338, 8.525], ["Ni", 8.267, 2.338, 8.525], ["Ni", 1.653, 4.676, 8.525], ["Ni", 4.96, 7.015, 8.525], ["Ni", 4.96, 0.0, 8.525], ["Al", 7.44, 3.507, 6.5], ["Al", 10.747, 5.846, 6.5], ["Al", 4.133, 8.184, 6.5], ["Al", 4.133, 1.169, 6.5], ["Al", 9.094, 1.169, 6.5], ["Al", 2.48, 3.507, 6.5], ["Al", 5.787, 5.846, 6.5], ["Al", 9.094, 8.184, 6.5], ["Ni", 4.96, 3.507, 6.5], ["Ni", 8.267, 5.846, 6.5], ["Ni", 11.574, 8.184, 6.5], ["Ni", 1.653, 1.169, 6.5], ["Ni", 6.614, 1.169, 6.5], ["Ni", 9.92, 3.507, 6.5], ["Ni", 3.307, 5.846, 6.5], ["Ni", 6.614, 8.184, 6.5], ["Ni", 7.411, 6.461, 32.837], ["Ni", 4.104, 4.123, 32.837], ["Ni", 0.798, 1.785, 32.837], ["Ni", 10.718, 8.8, 32.837], ["Ni", 5.758, 8.8, 32.837], ["Ni", 2.451, 6.461, 32.837], ["Ni", 9.065, 4.123, 32.837], ["Ni", 5.758, 1.785, 32.837], ["Al", 4.931, 6.461, 32.837], ["Al", 1.624, 4.123, 32.837], ["Al", 8.238, 1.785, 32.837], ["Al", 8.238, 8.8, 32.837], ["Al", 3.278, 8.8, 32.837], ["Al", 9.891, 6.461, 32.837], ["Al", 6.585, 4.123, 32.837], ["Al", 3.278, 1.785, 32.837], ["Ni", 5.758, 5.292, 34.862], ["Ni", 2.451, 2.954, 34.862], ["Ni", 9.065, 0.616, 34.862], ["Ni", 9.065, 7.631, 34.862], ["Ni", 4.104, 7.631, 34.862], ["Ni", 10.718, 5.292, 34.862], ["Ni", 7.411, 2.954, 34.862], ["Ni", 4.104, 0.616, 34.862], ["Al", 3.278, 5.292, 34.862], ["Al", 9.891, 2.954, 34.862], ["Al", 6.585, 0.616, 34.862], ["Al", 6.585, 7.631, 34.862], ["Al", 11.545, 7.631, 34.862], ["Al", 8.238, 5.292, 34.862], ["Al", 4.931, 2.954, 34.862], ["Al", 1.624, 0.616, 34.862], ["Al", 4.137, 8.266, 14.648], ["Al", 4.228, 1.044, 14.697], ["Al", 7.402, 3.399, 14.489], ["Al", 10.664, 5.821, 14.598], ["Al", 5.728, 5.97, 14.532], ["Al", 8.978, 8.078, 14.717], ["Al", 9.252, 1.217, 14.679], ["Al", 2.448, 3.59, 14.599], ["Ni", 11.5, 8.136, 14.663], ["Ni", 1.775, 1.246, 14.541], ["Ni", 5.048, 3.354, 14.414], ["Ni", 8.212, 5.729, 15.11], ["Ni", 3.186, 5.999, 14.684], ["Ni", 6.576, 8.21, 14.495], ["Ni", 6.644, 1.037, 14.423], ["Ni", 9.803, 3.553, 15.094], ["Al", 12.406, 7.067, 12.57], ["Al", 2.506, 0.038, 12.534], ["Al", 5.796, 2.267, 12.467], ["Al", 9.068, 4.667, 12.68], ["Al", 4.111, 4.718, 12.556], ["Al", 7.46, 6.964, 12.607], ["Al", 10.782, 9.305, 12.51], ["Al", 10.753, 2.409, 12.612], ["Ni", 9.95, 7.021, 12.562], ["Ni", 0.022, 0.055, 12.605], ["Ni", 3.322, 2.382, 12.598], ["Ni", 6.557, 4.646, 12.54], ["Ni", 11.573, 4.756, 12.575], ["Ni", 4.947, 7.07, 12.565], ["Ni", 8.295, 9.284, 12.595], ["Ni", 8.292, 2.273, 12.581], ["Al", 10.74, 5.85, 10.545], ["Al", 4.146, 8.215, 10.546], ["Al", 4.134, 1.161, 10.549], ["Al", 7.445, 3.491, 10.55], ["Al", 2.478, 3.529, 10.557], ["Al", 5.785, 5.855, 10.546], ["Al", 9.09, 8.162, 10.542], ["Al", 9.111, 1.175, 10.54], ["Ni", 8.261, 5.816, 10.583], ["Ni", 11.588, 8.179, 10.509], ["Ni", 1.663, 1.206, 10.543], ["Ni", 4.945, 3.508, 10.53], ["Ni", 9.917, 3.524, 10.587], ["Ni", 3.312, 5.882, 10.55], ["Ni", 6.627, 8.177, 10.545], ["Ni", 6.625, 1.14, 10.51], ["Ni", 9.04, 0.675, 26.795], ["Ni", 9.062, 7.713, 26.853], ["Ni", 5.854, 5.258, 26.679], ["Ni", 2.518, 2.962, 26.924], ["Ni", 7.383, 2.9, 26.568], ["Ni", 4.101, 0.596, 26.959], ["Ni", 4.13, 7.621, 26.814], ["Ni", 10.757, 5.314, 26.941], ["Al", 6.512, 0.629, 26.74], ["Al", 6.575, 7.652, 26.659], ["Al", 3.295, 5.276, 26.673], ["Al", 9.969, 2.94, 26.704], ["Al", 4.959, 2.945, 26.703], ["Al", 1.614, 0.626, 26.749], ["Al", 11.533, 7.652, 26.715], ["Al", 8.241, 5.357, 26.732], ["Ni", 10.721, 8.837, 28.784], ["Ni", 7.387, 6.428, 28.744], ["Ni", 4.132, 4.109, 28.79], ["Ni", 0.756, 1.788, 28.783], ["Ni", 5.766, 1.811, 28.786], ["Ni", 5.736, 8.764, 28.786], ["Ni", 2.47, 6.45, 28.731], ["Ni", 9.089, 4.132, 28.778], ["Al", 8.233, 8.784, 28.87], ["Al", 4.946, 6.429, 28.733], ["Al", 1.642, 4.124, 28.869], ["Al", 8.218, 1.828, 28.735], ["Al", 3.263, 1.776, 28.872], ["Al", 3.268, 8.803, 28.753], ["Al", 9.89, 6.495, 28.837], ["Al", 6.616, 4.102, 28.709], ["Ni", 9.064, 7.624, 30.857], ["Ni", 5.756, 5.276, 30.77], ["Ni", 2.446, 2.946, 30.867], ["Ni", 9.051, 0.619, 30.777], ["Ni", 4.09, 0.606, 30.864], ["Ni", 4.102, 7.62, 30.776], ["Ni", 10.72, 5.304, 30.85], ["Ni", 7.399, 2.957, 30.779], ["Al", 6.576, 7.612, 30.811], ["Al", 3.284, 5.295, 30.808], ["Al", 9.881, 2.956, 30.817], ["Al", 6.582, 0.621, 30.817], ["Al", 1.606, 0.603, 30.813], ["Al", 11.552, 7.634, 30.803], ["Al", 8.233, 5.289, 30.802], ["Al", 4.934, 2.951, 30.82], ["W", 5.643, 1.336, 21.211], ["W", 7.801, 0.636, 19.596], ["W", 2.993, 7.642, 19.684], ["C", 9.317, 2.004, 20.382], ["C", 8.014, 1.998, 24.575], ["W", 8.727, 8.126, 19.336], ["C", 7.159, 6.707, 19.014], ["W", 6.145, 4.081, 22.161], ["C", 3.469, 1.725, 20.805], ["C", 2.186, 1.085, 23.236], ["C", 4.242, 4.513, 18.047], ["W", 8.14, 8.852, 24.66], ["W", 5.546, 9.307, 16.757], ["C", 11.421, 7.539, 21.219], ["C", 4.926, 6.564, 24.127], ["C", 9.796, 4.6, 25.47], ["W", 3.577, 2.967, 22.456], ["W", 4.905, 6.831, 21.931], ["C", 12.135, 6.974, 16.199], ["W", 9.647, 7.865, 22.183], ["W", 10.094, 7.027, 17.019], ["C", 4.333, 4.709, 21.254], ["W", 0.575, 0.919, 18.981], ["W", 5.211, 8.624, 24.334], ["W", 2.411, 5.609, 21.752], ["C", 5.752, 0.834, 19.083], ["W", 10.467, 3.61, 19.286], ["W", 3.232, 1.798, 24.847], ["W", 10.541, 6.236, 19.826], ["C", 10.95, 8.05, 18.688], ["W", 1.191, 1.72, 21.493], ["W", 6.936, 6.492, 23.924], ["W", 1.336, 2.352, 16.893], ["W", 1.742, 4.163, 24.477], ["W", 5.944, 2.032, 24.054], ["W", 3.195, 3.491, 19.598], ["C", 8.672, 5.944, 22.917], ["W", 3.703, 0.963, 18.895], ["W", 7.249, 7.378, 16.977], ["W", 9.75, 4.377, 22.049], ["W", 11.061, 9.27, 24.447], ["W", 5.743, 8.086, 19.421], ["W", 6.681, 9.2, 21.861], ["W", 5.423, 5.419, 19.557], ["C", 4.126, 8.437, 18.042], ["C", 7.718, 1.006, 16.002], ["C", 1.669, 3.627, 22.353], ["W", 10.15, 1.511, 24.214], ["C", 10.299, 5.21, 17.93], ["C", 4.225, 4.667, 15.612], ["W", 4.77, 4.519, 24.429], ["C", 3.161, 8.899, 24.548], ["W", 7.681, 6.263, 21.088], ["W", 4.237, 6.624, 17.126], ["W", 6.12, 4.562, 16.612], ["W", 2.22, 4.954, 17.128], ["C", 5.432, 0.28, 22.895], ["W", 5.912, 2.878, 18.565], ["C", 4.454, 8.838, 20.985], ["W", 12.169, 8.903, 17.141], ["W", 7.825, 3.548, 20.225], ["C", 11.291, 5.928, 23.408], ["W", 8.282, 1.956, 22.287], ["W", 2.953, 6.86, 24.376], ["W", 8.194, 4.061, 24.278], ["C", 8.216, 4.137, 16.227], ["W", 8.416, 2.432, 17.326], ["W", 12.681, 8.701, 22.257], ["W", 3.941, 2.786, 16.728], ["W", 8.242, 5.181, 18.228], ["W", 6.045, 0.488, 17.021], ["W", 9.794, 6.521, 24.603]]}, "run_times": ["r²SCAN relaxation of a bulk crystal, in our DFT code (2 atoms): 6 s on 8 vCPUs (AMD EPYC).", "r²SCAN relaxation of the bulk crystals on their common plane lattice, in our DFT code (2 atoms): 65 s on 16 vCPUs (Intel Xeon).", "melting and quenching of the film with the learned potentials PET-MAD-XS and PET-MAD (232 atoms): 1,878 s on 16 vCPUs (Intel Xeon).", "r²SCAN relaxation of the stack, in our DFT code, 3 runs (232 atoms): 1,164 to 5,329 s each on 32 vCPUs (AMD EPYC, Intel Xeon).", "r²SCAN single point, in our DFT code, 10 runs (80 to 232 atoms): 56 to 129 s each on one H100.", "search for the weakest rigid cut with the learned potentials PET-MAD-XS and PET-MAD, 3 runs (232 atoms): 187 to 249 s each on 16 vCPUs (AMD EPYC, Intel Xeon).", "r²SCAN single point, in our DFT code, 12 runs (48 to 80 atoms): 480 to 4,334 s each on 16 vCPUs (AMD EPYC, Intel Xeon).", "r²SCAN single point, in our DFT code, 7 runs (152 to 184 atoms): 1,210 to 2,991 s each on 32 vCPUs (AMD EPYC, Intel Xeon).", "r²SCAN relaxation of one of the parted halves, in our DFT code, 3 runs (64 atoms): 70 to 141 s each on 16 vCPUs (AMD EPYC, Intel Xeon).", "PBEsol relaxation of a bulk crystal, in our DFT code (2 atoms): 8 s on 8 vCPUs (AMD EPYC).", "PBEsol single point, in our DFT code, 4 runs (64 to 80 atoms): 257 to 507 s each on 16 vCPUs (AMD EPYC, Intel Xeon).", "RPBE relaxation of a bulk crystal, in our DFT code (2 atoms): 11 s on 8 vCPUs (AMD EPYC).", "RPBE single point, in our DFT code, 4 runs (64 to 80 atoms): 289 to 823 s each on 16 vCPUs (AMD EPYC, Intel Xeon).", "r²SCAN relaxation of one of the parted halves, in our DFT code, 3 runs (168 atoms): 28 to 44 s each on one H100.", "PBEsol single point, in our DFT code, 5 runs (152 to 232 atoms): 45 to 69 s each on one H100.", "RPBE single point, in our DFT code, 5 runs (152 to 232 atoms): 51 to 68 s each on one H100.", "r²SCAN single point, in our DFT code, in which at least one calculation stopped for want of memory: 782 s on 16 vCPUs (AMD EPYC).", "r²SCAN transmission in our DFT code, 3 runs (392 atoms): 162 to 288 s each on one H100.", "PBEsol transmission in our DFT code (392 atoms): 124 s on one H100.", "LAK transmission in our DFT code (392 atoms): 294 s on one H100."]}